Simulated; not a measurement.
{"formula": "Y2MgPt4Zn3", "space_group": "P-4m2", "property": "electric field gradients and quadrupole couplings", "method": {"name": "r²SCAN", "program": "dft", "known_error": "These runs use's own PAW data, which differ from the ground state's."}, "notes": ["The gradients are for atoms at rest. Vzz is the tensor's principal value of largest size. A coupling is the size of eQVzz/h, for the isotope's tabulated quadrupole moment Q (Stone, IAEA, INDC(NDS)-0833, 2021). A site's number counts its element's sites in the structure's order.", "Spin–orbit coupling is left out, which can move the gradients at and beside Pt. In our tests it moved some heavy elements' by next to nothing, and Bi's in Bi₂Se₃ by over half."], "caution": "Some of these results are doubtful; see the notes after them.", "structure": {"cell": {"a": 4.036, "c": 11.262}, "sites": [["Y", "2g", 0, 0.5, 0.2629], ["Mg", "1a", 0, 0, 0], ["Pt", "1c", 0.5, 0.5, 0.5], ["Pt", "1d", 0, 0, 0.5], ["Pt", "2g", 0, 0.5, 0.8501], ["Zn", "1b", 0.5, 0.5, 0], ["Zn", "2g", 0, 0.5, 0.6321]], "relaxed_in": "r²SCAN", "starting_structure": "a calculated one from the Alexandria database"}, "values": {"sites": {"Y": {"Vzz_1e21_V_per_m2": 3.78, "asymmetry": 0.02}, "Mg": {"Vzz_1e21_V_per_m2": -0.45, "asymmetry": 0.0, "isotope": "25Mg", "quadrupole_coupling_size_MHz": 2.18, "highest_NQR_line_MHz": 0.655}, "Pt1": {"Vzz_1e21_V_per_m2": 15.0, "asymmetry": 0.0, "Vzz_axis": "along c"}, "Pt2": {"Vzz_1e21_V_per_m2": 14.6, "asymmetry": 0.0, "Vzz_axis": "along c"}, "Pt3": {"Vzz_1e21_V_per_m2": -18.4, "asymmetry": 0.49, "Vzz_axis": "along c (towards a neighbouring Zn)"}, "Zn1": {"Vzz_1e21_V_per_m2": -1.5, "asymmetry": 0.0, "isotope": "67Zn", "quadrupole_coupling_size_MHz": 4.44, "highest_NQR_line_MHz": 1.33}, "Zn2": {"Vzz_1e21_V_per_m2": -4.98, "asymmetry": 0.01, "isotope": "67Zn", "quadrupole_coupling_size_MHz": 14.7, "highest_NQR_line_MHz": 4.41}}}, "ground_state": {"method": "r²SCAN", "program": "dft", "energy_above_hull_meV_per_atom": 73, "magnetic_order": "none"}, "notes_on_the_results": {"notes": ["By Löwdin's projections in the DFT code, Pt1's d orbitals hold 9.20 electrons, and dxy + dx²−y² − (dxz + dyz)/2 − dz² is −0.03, with z along the axis of Vzz; Pt2's d orbitals hold 9.20 electrons, and dxy + dx²−y² − (dxz + dyz)/2 − dz² is −0.03, with z along the axis of Vzz; Pt3's d orbitals hold 9.32 electrons, and dxy + dx²−y² − (dxz + dyz)/2 − dz² is +0.01, with z along the axis of Vzz. These counts move charge from anions to cations, so they compare only between sites with like neighbours, and to about 0.03 electron. A positive imbalance makes Vzz more positive, but uneven p orbitals, which aren't counted, often outweigh it.", "The gradient at Pt1, Pt2 and Pt3 is what is left of large parts that cancel.", "At Y, Mg, Zn1 and Zn2, a coarser mesh of k-points may change the gradient by up to a quarter, or by 0.04 × 10²¹ V/m² where it is small.", "We haven't compared a gradient at Pt1, Pt2 and Pt3 with measurement, so the known error doesn't cover it."]}, "run_times": {"this_property": ["r²SCAN single point with electric field gradients (10 atoms, 2,000 k-points): 1.9 min on 4 vCPUs (Intel Xeon).", "r²SCAN single point with electric field gradients on a coarser k-mesh as a check (10 atoms, 968 k-points): 85 s on 4 vCPUs (Intel Xeon).", "r²SCAN single point (10 atoms, 432 k-points): 52 s on 4 vCPUs (Intel Xeon).", "Together these used 17 vCPU-minutes."]}}